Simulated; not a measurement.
{"material": "amorphous C₉₀H₁₀ at 2.588 g/cm³", "nominal_atomic_percent": {"C": 90.0, "H": 10.0}, "how_its_cells_were_made": "Learned potentials (NEPs) cooled 6 melts of about 108 atoms (starting temperature 4000 K) at 35 to 560 K/ps, at the stated density. Of several coolings of each, the amorphous one of lowest energy was annealed by the learned potential PET-MAD. The amorphous ones were 4 from NEP89. VASP, in r²SCAN+rVV10 without spin, then relaxed each glass's atoms at 0 K. Springs hindered gas molecules from forming while it was hot. The density is an input. So fast a quench leaves far more dangling bonds than a real film has, and the composition may really crystallise or unmix.", "cell": "Number 3 of 4. One cell's values scatter about the glass's.", "atoms_in_the_cell": {"C": 95, "H": 10}, "structure": {"method": "A learned potential's quench, last relaxed in r²SCAN+rVV10 by our DFT code.", "cubic_cell_side_angstrom": 9.039, "positions_angstrom": {"C": [[5.52, 8.64, 6.59], [6.63, 4.26, 5.85], [2.83, 3.21, 8.19], [1.69, 1.01, 5.92], [8.23, 0.96, 5.53], [8.5, 1.73, 6.88], [8.82, 8.41, 7.07], [5.49, 1.22, 0.81], [3.47, 0.34, 7.35], [6.09, 4.63, 3.21], [2.55, 3.37, 6.82], [3.46, 8.23, 2.92], [2.43, 0.59, 4.83], [7.28, 5.1, 8.03], [2.14, 4.19, 1.55], [0.91, 5.0, 7.17], [6.69, 7.9, 3.3], [1.19, 3.09, 2.24], [6.13, 7.23, 8.6], [7.13, 5.95, 1.49], [4.33, 0.25, 6.25], [7.44, 2.61, 7.38], [7.56, 2.08, 3.48], [7.27, 1.57, 2.16], [4.71, 2.91, 6.15], [5.74, 7.93, 4.3], [7.19, 4.04, 7.15], [9.03, 7.16, 7.55], [2.19, 1.09, 3.51], [0.62, 1.95, 1.33], [1.06, 5.51, 4.28], [8.56, 8.58, 5.71], [2.77, 3.4, 4.38], [7.23, 1.27, 4.55], [3.75, 0.1, 5.01], [4.89, 6.37, 8.42], [4.33, 5.39, 0.12], [1.45, 4.16, 4.91], [3.31, 6.3, 5.28], [8.17, 7.5, 3.32], [3.83, 3.85, 3.44], [1.73, 2.48, 3.59], [2.52, 7.19, 3.04], [2.87, 0.52, 2.47], [2.39, 6.33, 4.15], [0.05, 7.98, 2.14], [4.66, 4.84, 1.36], [6.83, 7.38, 0.96], [1.57, 4.19, 6.34], [5.15, 3.89, 3.94], [1.46, 7.1, 1.97], [0.32, 6.41, 5.25], [7.04, 5.41, 3.88], [3.92, 7.08, 7.64], [4.05, 8.45, 8.31], [0.58, 2.87, 4.62], [4.39, 8.41, 4.03], [8.97, 3.85, 2.63], [4.18, 1.69, 0.6], [6.32, 1.99, 7.82], [8.48, 3.05, 3.72], [8.25, 7.97, 0.78], [0.4, 5.6, 0.45], [2.98, 1.25, 1.2], [4.0, 2.47, 8.44], [6.07, 7.77, 5.7], [0.35, 6.18, 6.63], [1.27, 0.81, 8.34], [7.97, 5.51, 0.27], [7.96, 0.46, 0.11], [6.03, 0.71, 2.03], [2.14, 0.68, 7.23], [0.44, 1.82, 5.72], [7.96, 6.04, 2.91], [6.11, 8.19, 2.0], [8.83, 6.86, 8.94], [1.63, 1.34, 0.54], [1.12, 5.62, 1.75], [5.62, 3.5, 5.23], [8.75, 7.57, 4.75], [6.66, 6.57, 6.17], [3.57, 4.26, 2.13], [1.13, 4.82, 8.53], [0.27, 5.27, 2.93], [3.38, 3.01, 5.75], [6.91, 5.5, 5.27], [5.62, 8.57, 8.09], [8.86, 0.61, 7.92], [5.93, 5.06, 1.91], [6.37, 0.76, 8.69], [3.08, 6.84, 6.56], [5.02, 2.57, 7.52], [2.04, 3.97, 0.05], [8.31, 1.48, 1.21], [6.72, 6.33, 7.53]], "H": [[5.06, 7.87, 1.98], [5.38, 0.96, 2.86], [4.32, 5.96, 5.07], [8.27, 3.84, 1.8], [3.7, 8.42, 0.3], [0.41, 8.98, 2.35], [1.88, 7.53, 1.05], [6.26, 0.82, 4.62], [3.35, 5.21, 8.79], [2.23, 7.51, 6.56]]}}, "density": {"method": "It's an input.", "g_per_cm3": 2.59}, "pressure": {"method": "The static pressure at that density, in r²SCAN+rVV10 by our DFT code.", "known_error": "It was within 1.5 GPa of VASP's in 19 films. It depends on the quench, and isn't a prediction of a deposited film's stress.", "gpa": 7.5}, "thermal_conductivity": {"method": "Calculated by the harmonic theory of Allen and Feldman, in r²SCAN+rVV10 without spin, by our plane-wave PAW DFT code. That relaxed the cell's atoms again at its volume, to 0.003 eV/Å, and found its force constants by perturbation theory, at 500 eV and the k-point (¼, ¼, ¼). They were interpolated to 4×4×4 wavevectors. The long-ranged forces of the Born charges are left out in this cell, where the filled and empty levels at that k-point, which may be a defect's, lie within 0.5 eV, and the levels there are smeared by 0.05 eV. A mode's diffusivity sums its couplings to the others by the heat flux, and we gave that sum's delta function a Gaussian's standard deviation of 2.8 meV, which is four spacings of the lower half of the modes. The modes have Bose–Einstein statistics, and the structure is frozen at every temperature. Anharmonicity, the long free paths of sound waves, any electrons' heat and a film's interfaces are left out.", "known_error": "It failed its check, and can read far too low. For 17 films of silicon nitride, silicon and carbon at room temperature, it gave a median 0.7 of the measured value, and 0.4 to 1.0 for eight in ten. It told them apart no better than one constant does. Hydrogenated silicon came out at a third of the measured value, and a bulk diamond-like carbon at under a tenth. Three carbon films read 0.8 to 1.5 at room temperature, and 0.4 to 0.9 at 100 K.", "cautions": ["Some of these results are doubtful; see the notes after them."], "at_300_k_w_per_m_k": 1.86, "along_x_y_and_z_at_300_k_w_per_m_k": [1.64, 1.47, 2.48], "by_temperature_w_per_m_k": {"100 K": 0.406, "150 K": 0.78, "200 K": 1.17, "250 K": 1.54, "300 K": 1.86, "400 K": 2.36, "500 K": 2.7, "600 K": 2.93}, "notes_on_the_results": {"cautions": ["In this cell, halving or doubling the Gaussian changes the value at 100 K by 27%."]}}, "notes_on_the_results": {"remarks": ["2 of the 6 melts ended with crystallites or stacked layers, and are left out."]}, "run_times": ["r²SCAN+rVV10 relaxation, perturbation theory and Allen–Feldman sums in our DFT code (105 atoms): 352 s on 16 vCPUs (AMD EPYC)."]}